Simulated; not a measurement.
{"formula": "BeZnGe2As4", "space_group": "I-42m", "property": "surface energy and work function", "of": {"face": "(1 0 1)", "termination": "half a plane of Zn, with As at 0.73 Å beneath it as cut"}, "method": {"name": "r²SCAN on a slab", "program": "dft", "known_error": "In our r²SCAN tests, work functions were 0.2 eV too low on average and up to 0.7 (37 faces of 16 crystals), and five elements' mean surface energies within 21% of measurement; compounds' are untested."}, "notes": ["The surface stress is rough: in our test on one face of a metal, it went from 0.8 to 1.9 N/m with the mesh and the thickness.", "The cut leaves half of one plane on each side, and a face that ends in a whole plane can have very different values.", "The cut breaks 5.9 Ge–As (2.45 Å) and 5.9 Zn–As (2.42 Å) bonds per nm², for the two new faces together.", "The slab is bare and stoichiometric. A learned potential (PET-OMat) chose its cut and starting positions, from which r²SCAN relaxed it. A reconstruction may have been missed, and no other thickness was tried."], "caution": "Some of these results are doubtful; see the notes after them.", "values": {"surface_energy_J_per_m2": 1.07, "work_function_eV": null, "tensile_surface_stress_averaged_over_directions_N_per_m": 1.5, "outer_atoms_move_out_from_slab_middle_A": {"Zn": -0.76}}, "structure": {"cell": {"a": 5.536, "c": 10.987}, "sites": [["Be", "2a", 0, 0, 0], ["Zn", "2b", 0, 0, 0.5], ["Ge", "4d", 0, 0.5, 0.25], ["As", "8i", 0.2367, 0.2367, 0.1157]], "relaxed_in": "r²SCAN", "starting_structure": "a calculated one from the Alexandria database", "slab": {"atoms": 48, "thickness_A": 14.8, "surface_cell": {"a": 5.54, "b": 12.3, "gamma": 90.0}}}, "ground_state": {"method": "r²SCAN", "program": "dft", "energy_above_hull_meV_per_atom": 15, "magnetic_order": "none"}, "notes_on_the_results": {"notes": ["The crystal has next to no gap, but the slab has one of 0.39 eV, and its Fermi level is taken at the middle of that. So its levels are unreliable, and aren't given as values.", "Relaxing moves As atoms by up to 1.1 Å, so the values are of a face that has rearranged, and may no longer end as it was cut.", "Another cut of this face gives 0.95 J/m², as the mean of its two sides.", "Another cut of this face gives 1.02 J/m², as the mean of its two sides.", "The remaining notes are on the crystal's structure and ground state.", "In r²SCAN, a gap as narrow as this crystal's is often half the real one, or less."]}, "run_times": {"this_property": ["The learned potential PET-OMat, first guess at the structure, which DFT may not use (8 atoms): 7 s on 4 vCPUs (AMD EPYC).", "The learned potential PET-OMat, screening and relaxations of candidate slabs, 3 runs (at most 112 atoms): from 38 s (1 face) to 6.1 min (13 faces) on 16 vCPUs, summing to 8.4 min.", "r²SCAN relaxation in a fixed cell, 6 runs (cell with vacuum): from 44 s (48 atoms, 25 k-points, 6 steps) to 2.0 min (48 atoms, 21 k-points, 9 steps) on 16 vCPUs (AMD EPYC), summing to 8.1 min.", "r²SCAN single point, 7 runs: from 60 s (16 atoms, 700 k-points) to 2.5 min (48 atoms, 50 k-points, cell with vacuum) on 16 vCPUs (AMD EPYC), summing to 10 min.", "r²SCAN single point (8 atoms, 1,260 k-points): 2.2 min on 4 vCPUs (AMD EPYC).", "r²SCAN single point (8 atoms, 1,360 k-points): 4 s on one H100 GPU.", "r²SCAN single point (16 atoms, 588 k-points): 89 s on 4 vCPUs (AMD EPYC 9R45).", "r²SCAN single point with band energies, 5 runs (cell with vacuum): from 86 s (48 atoms, 49 k-points, bands at 16 k-points) to 2.8 min (48 atoms, 50 k-points, bands at 18 k-points) on 16 vCPUs (AMD EPYC), summing to 9.9 min.", "Together these used 10 vCPU-hours and 4 s of an H100.", "These runs were for 6 cuts of its faces together."]}}